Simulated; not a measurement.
{"formula": "Cd4Te3S", "space_group": "Pmm2", "property": "point defect", "of": {"defect": "F on S's site"}, "method": {"name": "DD-RSH-CAM supercell at one k-point, with the atoms held where r²SCAN+rVV10 left them after a search in PBEsol, and corrected for its size", "program": "VASP 6.6.1, with our DFT code for the band gap and the permittivities, and pydefect 0.10.1 for the correction", "known_error": "Seventeen donors' levels were 0.19 eV from measured ones on average, but the six deeper than 0.1 eV were 0.4 off and the worst 1.7."}, "notes": ["Charges from +1 to −1 were calculated, in a supercell of 48 atoms whose images lie 11.0 Å apart. There, at one mean-value k-point, away from Γ, VASP relaxed eleven defect structures with PBEsol, and then, with r²SCAN+rVV10, the best at each charge that the defect held. A relaxation stops, often at its first step in the second functional, once it is predicted to gain under 4 meV more in the first or 8 meV in the second, and that gain is counted. One that runs out of steps may have up to 50 meV left. The size correction (after Kumagai and Oba) uses a static permittivity of 10.3 to 10.6 by axis.", "Only the nearest neighbours are listed, so longer bonds may be left out.", "The remaining notes are on the crystal's structure and ground state.", "Without spin–orbit coupling, a narrow gap in r²SCAN+rVV10 of a compound of Sb, Te, Hg or Tl can be too wide as well as too narrow.", "With spin–orbit coupling a gap in r²SCAN+rVV10 is usually too narrow, so it needn't be nearer the real one than the gap without."], "caution": "The crystal's structure or ground state is in some doubt; see the notes after the results.", "values": {"host_band_gap_eV": 1.7, "stable_charges": [1, -1], "transition_levels": [{"charges": "+1/-1", "above_valence_band_eV": 1.4, "below_conduction_band_eV": 0.3}]}, "structure": {"cell": {"a": 4.493, "b": 9.017, "c": 6.305}, "sites": [["Cd", "1a", 0, 0, 0], ["Cd", "1b", 0, 0.5, 0.0561], ["Cd", "2h", 0.5, 0.2697, 0.4989], ["Te", "1c", 0.5, 0, 0.2673], ["Te", "2g", 0, 0.2628, 0.7653], ["S", "1d", 0.5, 0.5, 0.2623]], "relaxed_in": "r²SCAN+rVV10", "starting_structure": "a calculated one, made by putting other elements into a structure from the Materials Project or the Crystallography Open Database and relaxing it with the learned potential PET-OMat"}, "ground_state": {"method": "r²SCAN+rVV10", "program": "our DFT code", "energy_above_hull_meV_per_atom": 21, "magnetic_order": "none"}, "notes_on_the_results": {"notes": ["VASP then ran DD-RSH-CAM on three of the defect's structures and on the perfect cell, with the atoms held. Those are the states that were stable in r²SCAN or might become so, and the hybrid hasn't tested any other charge. The valence-band top is the perfect cell's highest level, moved by r²SCAN's step from its k-point to the true top, and the gap of 1.7 eV is DD-RSH-CAM's by our DFT code. These values leave out spin–orbit coupling, which narrows the ground state's gap by 0.18 eV. DD-RSH-CAM's share of exact exchange falls from 100% at short range to 14% at long range, which is the inverse of the crystal's electronic permittivity, and is half way between at 0.4 Å.", "As the Fermi level rises through the gap, the defect's charge goes from +1 to −1. (+1/−1) lies 1.40 eV above the valence-band top and 0.30 eV below the conduction-band bottom. It takes more than one electron at once (negative U), and there the charge 0 lies 0.24 eV higher.", "Counting from the valence-band top, the study from r²SCAN+rVV10's energies, in HSE06's gap of 1.3 eV, has (+1/−1) at 1.01 eV. That puts (+1/−1) 0.34 eV below HSE06's conduction-band bottom.", "At a charge of +1, it has 2 Cd at 2.22 Å, where S had 4 Cd at 2.56 to 2.60 Å (of which 2 Cd are now 3.47 to 3.75 Å away), and lies 0.6 Å off the site, and 2 Cd atoms have moved 0.7 to 0.8 Å away from the defect's site. At a charge of −1, it has 3 Cd at 2.20 to 2.72 Å, where S had 4 Cd at 2.56 to 2.60 Å (of which 1 Cd is now 3.41 Å away), and lies 1.2 Å off the site, and one Cd atom has moved 0.9 Å towards the defect's site.", "The remaining notes are on the crystal's structure and ground state.", "Another structure of this formula, one from Alexandria in space group Pmn2_1, lies 7 meV per atom below the crystal."]}, "run_times": {"this_property": ["Our DFT code, r²SCAN DFPT permittivity and Born charges with their ground state (8 atoms, 96 k-points, 350-point k-mesh for the density and further k-points of its own for the field's response): 3.5 min on 4 vCPUs (AMD EPYC 9R45).", "Our DFT code, RPA@r²SCAN dielectric matrix at one q-point with its ground state (8 atoms, 2 k-points, 1,066 empty bands, 150 eV screening cutoff): 25 s on 16 vCPUs (AMD EPYC).", "Our DFT code, DD-RSH-CAM single point (8 atoms, 72 k-points): 2.2 min on 16 vCPUs (AMD EPYC).", "Our DFT code, r²SCAN single point, 2 runs (8 atoms): 12 s (140 k-points) and 21 s (36 k-points) on 4 vCPUs (AMD EPYC).", "Our DFT code, r²SCAN single point with band energies, 4 runs (8 atoms): from 11 s (96 k-points, bands at 4 k-points) to 65 s (96 k-points, bands at 108 k-points) on 4 vCPUs, summing to 2.3 min.", "Our DFT code, HSE06 single point (8 atoms, 72 k-points): 81 s on 16 vCPUs (AMD EPYC).", "Our DFT code, r²SCAN DFPT Γ-point phonons, permittivity and Born charges with their ground state (8 atoms, 96 k-points, 350-point k-mesh for the density and further k-points of its own for the field's response): 9.9 min on 4 vCPUs (Intel Xeon Platinum 8488C).", "pydefect, finite-size charge corrections, 12 runs: 2 s each on 4 vCPUs (AMD EPYC), summing to 24 s.", "Its runs, timed or not, include those on the perfect crystal, and the semilocal search for the defect's structures."]}}